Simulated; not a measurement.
{"molecule": "Mn(EtCp)2", "what": "The cross section and rate for the ionisation of bis(ethylcyclopentadienyl)manganese by electrons, with its polarisability, in the gas", "formula": "C14H18Mn", "ligands": {"EtCp": "ethylcyclopentadienyl"}, "about": "Each species is calculated as one molecule in vacuum, in its lowest form found. Molecules are chosen to fill series, and some have never been made.", "series": ["The ions of M(EtCp)2, in the gas", "The ions of Mn(EtCp)X, in the gas", "The ions of MnX2, in the gas", "The ions of Mn(EtCp)₂₋ₙFₙ, in the gas", "The ions of Mn(EtCp)₂₋ₙ(OH)ₙ, in the gas"], "method": {"structure": "The lowest form found of the neutral, a doublet, from starts that the learned potential OrbMol-v2 proposed. It was relaxed in ωB97X-D3(BJ), in PySCF.", "cross_section": "The binary-encounter-Bethe (BEB) model of Kim and Rudd (Phys. Rev. A 50, 3954), a formula with no fitted constant, on the binding and kinetic energies of Hartree–Fock orbitals from PySCF 2.15.1. Those are in def2-TZVP. The level with the largest share (97%) of the orbital that ωB97X-D3(BJ)'s ion lacks is moved to ωB97M-V's vertical ionisation energy, as is any that lies above that, and the others keep Hartree–Fock's energies, which are often too deep. The rates depend strongly on those levels, so they're rougher than the peak. It's the total over all the ions that a collision gives, but leaves out excitation followed by autoionisation. Orbitals of like energies are listed together. Atoms beyond Ne have that basis uncontracted, and SBKJC core potentials, after Huo and Kim (Chem. Phys. Lett. 319, 576). Ionisation from those cores is left out.", "on_G₀W₀'s_levels": "The same sum, on ωB97X-D3(BJ)'s orbitals in that basis, with their binding energies from PySCF's G₀W₀ (density-fitted, by analytic continuation), and with no level moved. Each estimates a band of the photoelectron spectrum, without spin–orbit coupling, though beyond about 20 eV a real band often breaks up into satellites. Levels that DFT puts deeper than 40 eV only keep DFT's energies, and are marked so. A level's make-up is Löwdin's, in the free atoms' orbitals. Each spin has levels of its own, which only roughly stand for the ion's multiplets.", "dipole_and_polarisability": "ωB97M-V without its VV10 term, in PySCF, with all electrons in x2c-TZVPPall and diffuse functions. The polarisability is the electronic part alone, from the dipole in small static fields."}, "checks_against_measurements": ["On 1 measured peak cross section of a transition metal's compound, BEB on Hartree–Fock's levels is off by 0.30 Å² (2.0%), but that is too few to judge. BEB on G₀W₀'s levels is off by 9.7%.", "The rates, and the cross sections away from the peak, aren't checked.", "On 23 measured first photoelectron bands of transition metals' compounds (mostly closed shells), G₀W₀ is off by a mean of 0.25 eV (2.6%) and at most 0.7 eV, which passes the limit of 5% that was set beforehand. Their deeper levels aren't checked.", "On 16 measured polarisabilities (of hydrides, halides, three metallocenes and OsO4), ωB97M-V is off by a mean of 0.31 Å³ (3.6%), which passes the limit of 6% that was set beforehand, as do its trends. It had no case like this one, so this counts as unchecked."], "doubts": ["Some of these results are doubtful; see the notes after them."], "vertical_ionisation_energy_eV": {"ωB97M-V": 6.01, "PBE0-D3(BJ)": 5.63, "r²SCAN-D4": 5.54, "B2GP-PLYP-D3(BJ)": 5.51}, "Hartree–Fock_orbitals_[binding_eV,kinetic_eV,electrons]": [[8.8, 30.4, 2], [8.8, 40.4, 2], [9.1, 29.2, 2], [9.1, 39.2, 2], [10.4, 144.2, 1], [11.1, 148.8, 2, "moved to the ionisation energy"], [12.3, 144.5, 2], [13.0, 29.7, 2], [13.1, 35.4, 3], [13.3, 37.3, 5], [13.5, 32.4, 1], [13.5, 39.9, 1], [14.1, 29.6, 2], [14.3, 34.6, 3], [14.3, 42.3, 1], [14.9, 33.5, 8], [15.1, 30.9, 2], [15.8, 30.4, 4], [16.4, 25.3, 2], [17.1, 23.0, 2], [18.3, 30.5, 2], [18.6, 34.8, 2], [19.5, 33.2, 4], [20.1, 35.8, 4], [23.0, 36.1, 4], [25.9, 40.8, 8], [28.5, 36.2, 4], [31.9, 38.6, 4], [64.1, 93.0, 2], [66.6, 92.8, 2], [68.2, 93.7, 2], [102.8, 50.8, 1], [105.2, 50.9, 1], [305.4, 435.9, 28]], "BEB_cross_section_Å²": {"8 eV": 0.251, "10 eV": 1.19, "12 eV": 2.77, "15 eV": 5.71, "20 eV": 12.8, "30 eV": 23.8, "50 eV": 33.2, "70 eV": 35.4, "100 eV": 34.7, "200 eV": 28.0, "500 eV": 16.7, "1000 eV": 10.2}, "its_peak": {"eV": 76, "Å²": 35.5}, "BEB_rate_coefficient_for_Maxwellian_electrons_m³_per_s": {"kT = 2 eV": {"value": 1.6e-15, "with_the_methods'_highest_and_lowest_ionisation_energies": [1.6e-15, 1.9e-15]}, "kT = 3 eV": {"value": 9.4e-15, "with_the_methods'_highest_and_lowest_ionisation_energies": [9.4e-15, 1e-14]}, "kT = 5 eV": {"value": 5.1e-14, "with_the_methods'_highest_and_lowest_ionisation_energies": [5.1e-14, 5.3e-14]}, "kT = 10 eV": {"value": 2.5e-13, "with_the_methods'_highest_and_lowest_ionisation_energies": [2.5e-13, 2.5e-13]}}, "on_G₀W₀'s_levels": {"G₀W₀_levels_[binding_eV,kinetic_eV,electrons,make-up]": [[6.3, 140.6, 2, "87% Mn 3d"], [6.7, 140.0, 1, "87% Mn 3d"], [7.1, 140.1, 1, "81% Mn 3d"], [7.6, 123.5, 1, "70% Mn 3d, 29% C 2p"], [8.0, 69.5, 1, "65% C 2p, 28% Mn 3d"], [8.4, 32.5, 1, "93% C 2p"], [8.7, 31.0, 2, "97% C 2p"], [8.8, 53.0, 2, "72% C 2p, 22% Mn 3d"], [9.0, 51.8, 2, "75% C 2p, 22% Mn 3d"], [12.1, 34.9, 8, "73% C 2p, 24% H 1s"], [12.4, 34.7, 4, "71% C 2p, 26% H 1s"], [12.9, 35.6, 4, "74% C 2p, 22% H 1s"], [13.0, 30.6, 2, "76% C 2p, 21% H 1s"], [13.4, 35.4, 4, "72% C 2p, 23% H 1s"], [13.6, 28.2, 2, "80% C 2p"], [13.7, 34.4, 4, "72% C 2p, 24% H 1s"], [14.5, 31.0, 4, "69% C 2p, 24% H 1s"], [15.1, 26.0, 2, "69% C 2p, 27% H 1s"], [15.7, 23.4, 2, "69% C 2p, 24% H 1s"], [16.6, 33.1, 4, "62% C 2p, 20% H 1s"], [17.4, 32.2, 4, "52% C 2p, 26% H 1s"], [17.8, 36.2, 4, "52% C 2p, 24% C 2s"], [20.3, 37.0, 4, "38% C 2s, 31% C 2p"], [22.2, 41.8, 8, "53% C 2s, 29% C 2p"], [24.6, 37.0, 4, "59% C 2s"], [26.8, 39.4, 4, "64% C 2s, 24% C 2p"], [55.7, 92.8, 2, "99% Mn 3p", "DFT's"], [57.4, 92.8, 4, "99% Mn 3p", "DFT's"], [89.5, 50.6, 2, "96% Mn 3s", "DFT's"], [279.6, 435.4, 28, "99% C 1s", "DFT's"]], "BEB_cross_section_Å²": {"8 eV": 0.337, "10 eV": 1.68, "12 eV": 3.36, "15 eV": 7.74, "20 eV": 16.4, "30 eV": 28.9, "50 eV": 39.0, "70 eV": 41.1, "100 eV": 40.0, "200 eV": 32.0, "500 eV": 19.0, "1000 eV": 11.6}, "its_peak": {"eV": 74, "Å²": 41.1}, "BEB_rate_coefficient_for_Maxwellian_electrons_m³_per_s": {"kT = 2 eV": 2.1e-15, "kT = 3 eV": 1.2e-14, "kT = 5 eV": 6.5e-14, "kT = 10 eV": 3e-13}, "agreement": "Its first level, at 6.23 eV, is 4% above ωB97M-V's vertical ionisation energy. Its peak is 16% above that on Hartree–Fock's levels, and its rate at kT = 3 eV is 30% above theirs."}, "in_ωB97M-V": {"dipole_moment_D": 0.79, "mean_polarisability_Å³": 25.4}, "atoms_in_ωB97X-D3(BJ)_Å": "Mn 0.000 0.000 0.000; C -1.537 -0.340 1.466; C -1.651 -1.324 0.448; C -2.850 -1.588 -0.427; C -3.814 -0.409 -0.541; C -0.410 -2.027 0.395; C 0.465 -1.480 1.386; C -0.240 -0.428 2.046; H -2.298 0.394 1.727; H -3.389 -2.464 -0.025; H -2.499 -1.885 -1.428; H -4.633 -0.635 -1.241; H -4.268 -0.165 0.432; H -3.292 0.493 -0.900; H -0.180 -2.848 -0.284; H 1.477 -1.817 1.608; H 0.144 0.202 2.849; C 1.298 0.249 -1.698; C -0.007 0.687 -2.050; C -0.869 0.158 -3.168; C -0.502 -1.251 -3.630; C -0.365 1.729 -1.144; C 0.723 1.936 -0.237; C 1.752 1.010 -0.585; H 1.841 -0.570 -2.170; H -1.923 0.185 -2.846; H -0.799 0.853 -4.023; H -0.523 -1.960 -2.787; H 0.509 -1.281 -4.065; H -1.204 -1.609 -4.400; H -1.308 2.276 -1.154; H 0.765 2.678 0.560; H 2.715 0.897 -0.086", "notes_on_the_results": {"doubts": ["ωB97M-V lies 0.38 eV outside the other functionals' range for the vertical ionisation energy, so the main value is unsure. In smaller compounds of transition metals where it did so, CCSD(T) usually lay towards the others.", "The methods disagree on the spin of Mn(EtCp)2: the sextet is lower in PBE0-D3(BJ) and B2GP-PLYP-D3(BJ), by up to 0.19 eV. The relaxed Mn(EtCp)2 is taken as the doublet in every method."]}, "run_times": ["ωB97X-D3(BJ) relaxations of a neutral species, with its vibrations, and its single points in four functionals and with spin–orbit coupling, and its ions at that structure, its Hartree–Fock orbitals and its dipole in small fields, in PySCF (33 atoms): 8,467 s on 16 vCPUs (Intel Xeon).", "ωB97X-D3(BJ) single points of a neutral and its cation, with the neutral's Hartree–Fock orbitals and G0W0 levels, in PySCF (33 atoms): 1,978 s on 32 vCPUs (AMD EPYC)."]}